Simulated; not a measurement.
{"material": "amorphous Zr₀.₉Al₀.₁O₁.₉₅ on 4H-SiC", "family": "amorphous insulators on GaN and silicon carbide", "design": {"channel": "4H-SiC", "host": "Zr", "guest": "Al", "share": 0.1, "nitrogen": 0}, "what": "one cell of amorphous Zr₀.₉Al₀.₁O₁.₉₅", "formula": "Al4Zr31O68", "method": "Quenched from the melt with the learned potential PET-MAD, which also gave the vibrations, and relaxed with its cell in r²SCAN (our DFT code). The gap with vibrations is from one snapshot, so its difference from the gap at rest is noisy. A gap is at Γ. It passes over one filled level for every 20 anions, and up to as many empty ones that are spread over fewer than ten atoms. The optical permittivity is from r²SCAN in VASP.", "check_against_measurements": {"summary": "Barriers for holes were compared with 18 photoemission values from three groups, mostly of simple oxides on GaN. A change of insulator within one group's values was 0.63 eV off, against 1.03 eV for predicting no change, but among the metal oxides alone it was hardly better than predicting no change. Barriers for electrons failed the same check (1.6 eV off, no better than no change), and oxynitrides, the interface's own dipole and the other properties are unchecked.", "properties": {"barrier for holes": {"bar": "missed, with an error in a change of 0.63 eV, where 0.5 was allowed and predicting no change gives 1.03", "least_change_taken_as_resolved": "0.65 eV"}}, "failed": {"barrier for electrons": "an error in a change of 1.63 eV, against a bar of 0.50 and 1.60 for predicting no change"}}, "known_limit": "Against 12 measured cases on GaN and SiC, ten of this method's conduction edges were within about 0.8 eV, as often high as low. MgO's was about 3 eV too low, and that of an oxide of Al and Ti 1.5 eV too high. So a change in the barrier for electrons between insulators was no better than predicting none.", "caveats": ["By our own rule, a cell is partly crystallised if its cations' strongest Bragg peak is over half a perfect crystal's. Glassy ones have 0.15 to 0.4 of it, and some lie between.", "The hybrid's gaps of these glasses can miss those of real films by about 2 eV either way. Silica's is 9.9 eV against a measured 8.9 (Afanas'ev and Stesmans, 2000), and MgO's barriers on GaN are 2.3 eV for holes and 0.1 for electrons, against a measured 1.2 and 2.8 (Supardan and colleagues, 2019)."], "quench_ps": 13.8, "partly_crystallised": false, "density_g_cm3": 5.071, "optical_permittivity_zz": 4.3, "gap_ev": {"r2scan": 4.213, "hse06": 5.314, "dielectric_dependent_pbe0": 5.915, "dielectric_dependent_pbe0_with_vibrations": 5.648}, "cations": {"Al": {"anions_around": 5.0, "median_bond_angstrom": 1.835}, "Zr": {"anions_around": 6.581, "median_bond_angstrom": 2.148}}, "largest_force_left_ev_angstrom": 0.013, "structure_from_learned_potential": {"lattice_angstrom": [[11.041, 0.0, 0.0], [0.0, 11.041, 0.0], [0.0, 0.0, 11.041]], "sites_fractional": [["O", 0.909, 0.0751, 0.8087], ["O", 0.3718, 0.3865, 0.4482], ["O", 0.6094, 0.5421, 0.5081], ["Zr", 0.6929, 0.1707, 0.3658], ["O", 0.8043, 0.5212, 0.6813], ["O", 0.5491, 0.7881, 0.4238], ["Zr", 0.8979, 0.7529, 0.0267], ["O", 0.5296, 0.0702, 0.3783], ["O", 0.1824, 0.8489, 0.6565], ["Zr", 0.2247, 0.5123, 0.3841], ["O", 0.2468, 0.7065, 0.3153], ["O", 0.9724, 0.5691, 0.9942], ["O", 0.6415, 0.2015, 0.9551], ["Al", 0.3854, 0.0118, 0.33], ["O", 0.7589, 0.6706, 0.9287], ["Zr", 0.4562, 0.2282, 0.0252], ["O", 0.692, 0.4583, 0.0219], ["Zr", 0.4345, 0.6975, 0.3045], ["O", 0.0588, 0.535, 0.2844], ["Zr", 0.202, 0.8702, 0.8762], ["Zr", 0.637, 0.623, 0.0798], ["O", 0.2264, 0.8124, 0.0578], ["Zr", 0.0868, 0.4353, 0.101], ["O", 0.0889, 0.0059, 0.13], ["O", 0.1711, 0.3027, 0.8031], ["Zr", 0.5353, 0.7897, 0.8103], ["O", 0.5033, 0.2912, 0.1868], ["O", 0.9976, 0.1765, 0.2746], ["O", 0.9796, 0.2718, 0.6904], ["O", 0.4948, 0.7455, 0.1333], ["Zr", 0.9747, 0.3474, 0.3505], ["O", 0.2818, 0.4893, 0.7041], ["Zr", 0.2833, 0.17, 0.7655], ["O", 0.4275, 0.8714, 0.6865], ["Zr", 0.1679, 0.9789, 0.5294], ["O", 0.0147, 0.7917, 0.3958], ["O", 0.2425, 0.1342, 0.5878], ["Zr", 0.0065, 0.2168, 0.8771], ["Al", 0.3838, 0.8431, 0.0731], ["O", 0.1609, 0.9849, 0.3493], ["Al", 0.6505, 0.6993, 0.514], ["Zr", 0.4547, 0.4718, 0.6105], ["Zr", 0.7665, 0.3045, 0.0959], ["Zr", 0.5258, 0.4147, 0.3102], ["O", 0.8808, 0.348, 0.9127], ["Zr", 0.8496, 0.1357, 0.6392], ["O", 0.32, 0.1309, 0.0847], ["O", 0.5087, 0.1094, 0.6124], ["Zr", 0.1057, 0.4193, 0.66], ["Zr", 0.3638, 0.5369, 0.8781], ["Zr", 0.9133, 0.0465, 0.1658], ["Zr", 0.274, 0.6876, 0.6326], ["O", 0.0087, 0.7485, 0.1713], ["O", 0.7945, 0.7265, 0.452], ["O", 0.7089, 0.346, 0.2773], ["O", 0.3904, 0.8725, 0.9173], ["O", 0.401, 0.292, 0.6626], ["O", 0.4451, 0.6321, 0.7159], ["O", 0.3631, 0.9024, 0.2223], ["O", 0.0234, 0.5332, 0.7767], ["O", 0.8778, 0.1593, 0.0218], ["O", 0.7366, 0.2777, 0.6633], ["O", 0.1683, 0.0484, 0.8403], ["O", 0.3587, 0.948, 0.4751], ["O", 0.3711, 0.5225, 0.2641], ["O", 0.8702, 0.492, 0.4201], ["Zr", 0.7504, 0.4201, 0.5464], ["O", 0.6429, 0.7968, 0.6429], ["O", 0.5057, 0.6384, 0.9346], ["O", 0.3725, 0.6169, 0.4889], ["O", 0.6372, 0.9005, 0.9081], ["O", 0.8435, 0.2529, 0.4618], ["O", 0.2361, 0.6865, 0.8222], ["O", 0.3155, 0.157, 0.3328], ["O", 0.438, 0.1444, 0.8534], ["O", 0.8489, 0.9265, 0.0301], ["O", 0.7396, 0.0304, 0.507], ["O", 0.5803, 0.2998, 0.4633], ["O", 0.7369, 0.1363, 0.1946], ["O", 0.5895, 0.577, 0.2557], ["O", 0.1694, 0.3501, 0.2467], ["Zr", 0.9143, 0.6531, 0.3173], ["Zr", 0.8367, 0.5123, 0.8584], ["O", 0.1463, 0.5858, 0.5478], ["O", 0.2031, 0.5308, 0.984], ["O", 0.1046, 0.2654, 0.0377], ["O", 0.4042, 0.3783, 0.9477], ["Zr", 0.7483, 0.0435, 0.9139], ["O", 0.04, 0.7767, 0.9015], ["Zr", 0.4032, 0.2046, 0.4917], ["Zr", 0.534, 0.9363, 0.555], ["Zr", 0.8713, 0.8966, 0.458], ["Al", 0.097, 0.6203, 0.8932], ["O", 0.695, 0.0758, 0.7431], ["O", 0.8421, 0.9439, 0.2959], ["O", 0.9198, 0.3842, 0.1668], ["O", 0.1076, 0.3707, 0.4782], ["Zr", 0.1793, 0.1629, 0.1973], ["O", 0.9833, 0.0115, 0.5563], ["O", 0.7933, 0.6777, 0.1714], ["Zr", 0.1514, 0.8408, 0.2344], ["Zr", 0.5744, 0.2284, 0.7469], ["O", 0.5734, 0.4167, 0.7345]]}, "structure_after_r2scan": {"lattice_angstrom": [[10.955, -0.216, 0.095], [-0.216, 10.994, 0.111], [0.095, 0.111, 10.947]], "sites_fractional": [["O", 0.9043, 0.0554, 0.8154], ["O", 0.3521, 0.3848, 0.4482], ["O", 0.6203, 0.5504, 0.5144], ["Zr", 0.6812, 0.1571, 0.3877], ["O", 0.8636, 0.493, 0.68], ["O", 0.5553, 0.7831, 0.4196], ["Zr", 0.9072, 0.7651, 0.0384], ["O", 0.5519, 0.0316, 0.3541], ["O", 0.1903, 0.8636, 0.6649], ["Zr", 0.2035, 0.5201, 0.3925], ["O", 0.2306, 0.7005, 0.3196], ["O", 0.9843, 0.5834, 0.0178], ["O", 0.6427, 0.1924, 0.9415], ["Al", 0.3948, 0.0209, 0.3028], ["O", 0.7866, 0.6799, 0.9216], ["Zr", 0.4612, 0.2061, 0.0255], ["O", 0.7118, 0.464, 0.9943], ["Zr", 0.4272, 0.6923, 0.2986], ["O", 0.041, 0.5358, 0.2913], ["Zr", 0.2208, 0.8881, 0.8764], ["Zr", 0.6271, 0.6204, 0.072], ["O", 0.2415, 0.8474, 0.065], ["Zr", 0.0675, 0.4253, 0.0951], ["O", 0.0854, 0.0189, 0.138], ["O", 0.1594, 0.326, 0.8225], ["Zr", 0.531, 0.7793, 0.8043], ["O", 0.3372, 0.2926, 0.1257], ["O", 0.0096, 0.1685, 0.3031], ["O", 0.9838, 0.2582, 0.7061], ["O", 0.5058, 0.7548, 0.1267], ["Zr", 0.9629, 0.3416, 0.3587], ["O", 0.2744, 0.4883, 0.6953], ["Zr", 0.2831, 0.2076, 0.7769], ["O", 0.4267, 0.8513, 0.6664], ["Zr", 0.1677, 0.9814, 0.5278], ["O", 0.0631, 0.8615, 0.4214], ["O", 0.2339, 0.1469, 0.6024], ["Zr", 0.0119, 0.1999, 0.8847], ["Al", 0.4061, 0.8777, 0.0818], ["O", 0.2153, 0.0182, 0.3232], ["Al", 0.6598, 0.7041, 0.5113], ["Zr", 0.4535, 0.476, 0.5896], ["Zr", 0.7602, 0.3041, 0.074], ["Zr", 0.4466, 0.3744, 0.2637], ["O", 0.9252, 0.3642, 0.9403], ["Zr", 0.8478, 0.1263, 0.6497], ["O", 0.4204, 0.0433, 0.119], ["O", 0.5446, 0.1254, 0.582], ["Zr", 0.0805, 0.4338, 0.6747], ["Zr", 0.3569, 0.5172, 0.8726], ["Zr", 0.9135, 0.0615, 0.1739], ["Zr", 0.2778, 0.6924, 0.6386], ["O", 0.9983, 0.7644, 0.2027], ["O", 0.8135, 0.7273, 0.4518], ["O", 0.5755, 0.2985, 0.1433], ["O", 0.4042, 0.8743, 0.9126], ["O", 0.4123, 0.2908, 0.6593], ["O", 0.4485, 0.6189, 0.7137], ["O", 0.3708, 0.8674, 0.256], ["O", 0.0397, 0.5617, 0.7971], ["O", 0.8623, 0.1565, 0.0169], ["O", 0.7513, 0.2709, 0.6994], ["O", 0.1687, 0.071, 0.8579], ["O", 0.3664, 0.9952, 0.4808], ["O", 0.3392, 0.5222, 0.2558], ["O", 0.834, 0.4766, 0.4052], ["Zr", 0.7465, 0.4143, 0.5709], ["O", 0.65, 0.7968, 0.641], ["O", 0.5039, 0.6193, 0.9293], ["O", 0.3708, 0.62, 0.4851], ["O", 0.6434, 0.8715, 0.9128], ["O", 0.8279, 0.2528, 0.4815], ["O", 0.2513, 0.6951, 0.8303], ["O", 0.3629, 0.1868, 0.3176], ["O", 0.4281, 0.1257, 0.8509], ["O", 0.842, 0.9291, 0.0494], ["O", 0.7437, 0.0166, 0.5143], ["O", 0.5688, 0.2988, 0.4119], ["O", 0.7684, 0.1836, 0.23], ["O", 0.5595, 0.5395, 0.2236], ["O", 0.144, 0.3547, 0.2603], ["Zr", 0.8885, 0.6297, 0.3081], ["Zr", 0.8587, 0.5225, 0.8689], ["O", 0.1375, 0.603, 0.5554], ["O", 0.2087, 0.5259, 0.9929], ["O", 0.0995, 0.2487, 0.0539], ["O", 0.4129, 0.3477, 0.8932], ["Zr", 0.7416, 0.0258, 0.9143], ["O", 0.0598, 0.7917, 0.9221], ["Zr", 0.3946, 0.1942, 0.5009], ["Zr", 0.5434, 0.9343, 0.5409], ["Zr", 0.8878, 0.9037, 0.4578], ["Al", 0.115, 0.6368, 0.9161], ["O", 0.6823, 0.0569, 0.7442], ["O", 0.8383, 0.9507, 0.2997], ["O", 0.8992, 0.3837, 0.1788], ["O", 0.0801, 0.3856, 0.4934], ["Zr", 0.1831, 0.1772, 0.2119], ["O", 0.9871, 0.0271, 0.5643], ["O", 0.7834, 0.6678, 0.1673], ["Zr", 0.1633, 0.8534, 0.2412], ["Zr", 0.5767, 0.2213, 0.7488], ["O", 0.5951, 0.4097, 0.6924]]}, "run_times": ["r²SCAN and HSE06 on the channel's crystal in our DFT code (8 atoms): 8 s on 16 vCPUs (Intel Xeon).", "melt, quench and vibrations of the glass with PET-MAD, 6 runs (103 atoms): 2,084 to 2,220 s each on 4 vCPUs (AMD EPYC).", "r²SCAN relaxation of the glass in our DFT code, 6 runs (103 atoms): 127 to 911 s each on 16 vCPUs (AMD EPYC, Intel Xeon).", "levels of the glass in our DFT code, once with HSE06 and twice with dielectric-dependent PBE0, 6 runs (103 atoms): 203 to 425 s each on 16 vCPUs (AMD EPYC, Intel Xeon).", "melt and quench of the insulator on the channel with PET-MAD, 10 runs (283 atoms): 1,356 to 1,946 s each on 16 vCPUs (AMD EPYC).", "r²SCAN relaxation of the stack in our DFT code, 10 runs (379 atoms): 182 to 670 s each on 16 vCPUs (AMD EPYC, Intel Xeon)."]}